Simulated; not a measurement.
{"formula": "NiGeP", "space_group": "Pmn2_1", "property": "relaxed structure and formation energy", "method": {"name": "r²SCAN", "program": "dft", "known_error": "On compounds other than oxides and halides in our tests, it missed measured formation enthalpies by 0.06 eV per atom and volumes by 1.6% on average. Its competing phases and elements may have used any of our builds. Put on one zero, their energies agreed within 0.13 meV per atom in nine of ten, but about one magnetic run in fifty ended in another state."}, "notes": ["A learned potential took the relaxation's first steps, and DFT finished it. No distortion of lower symmetry was looked for, except any that an order of spins or orbitals brings, so the crystal may be unstable against one.", "The hull is built from a list of measured and predicted phases of these elements, in the same method. Most of those were relaxed by a learned potential and then loosely by DFT, which in a few left the potential's cell as it was.", "In our tests the cohesive energies of 22 transition metals missed by 0.4 eV per atom on average, and a compound carries its elements' errors in proportion.", "The states at the Fermi level are averaged over about 0.1 eV.", "The formation energy is relative to ferromagnetic fcc Ni, diamond Ge and black P (measured enthalpies usually start from red P or else from white P, which lies higher)."], "values": {"formation_energy_eV_per_atom": -0.265, "energy_above_hull_meV_per_atom": 60, "cohesive_energy_eV_per_atom": 4.24, "band_gap_eV": 0.0, "states_at_fermi_level_per_eV_per_atom": 0.15, "unenhanced_sommerfeld_coefficient_mJ_per_K2_per_mol_of_atoms": 0.37, "density_g_per_cm3": 6.23, "volume_Å3_per_atom": 14.41, "magnetic_order": "none", "dimensions_of_bonding": 3, "is_polar": true, "nearest_neighbours_Å": {"Ni–P": 2.23, "Ge–P": 2.37}, "neighbours": {"Ni": "3 P (2 at 2.23 and 1 at 2.25 Å) and 3 Ge (1 at 2.39 and 2 at 2.42 Å)", "Ge": "1 P at 2.37 Å and 3 Ni (1 at 2.39 and 2 at 2.42 Å) [4 more P at 3.22 to 3.27 Å]", "P": "3 Ni (2 at 2.23 and 1 at 2.25 Å) and 1 Ge at 2.37 Å"}, "shortest_distances_of_other_pairs_Å": {"Ni–Ni": 2.94, "Ge–Ge": 2.94}, "lowest_mixture_of_other_formulas": [{"formula": "Ni5P4", "space_group": "P6_3mc", "share_of_atoms": 0.5, "formation_energy_eV_per_atom": -0.504, "structure_is_from": "the Materials Project"}, {"formula": "Ge", "share_of_atoms": 0.333}, {"formula": "NiP2", "space_group": "Pnnm", "share_of_atoms": 0.167, "formation_energy_eV_per_atom": -0.436, "structure_is_by_analogy": true}], "energy_above_that_mixture_meV_per_atom": 60}, "structure": {"cell": {"a": 2.938, "b": 5.095, "c": 5.777}, "sites": [["Ni", "2a", 0, 0.2236, 0], ["Ge", "2a", 0, 0.4264, 0.3739], ["P", "2a", 0, 0.0677, 0.6352]], "relaxed_in": "r²SCAN", "before_relaxation": {"source": "a calculated one from the Alexandria database", "space_group": "Pmn2_1", "cell": {"a": 2.916, "b": 5.178, "c": 5.836}, "sites": [["Ni", "2a", 0, 0.2222, 0], ["Ge", "2a", 0, 0.425, 0.3736], ["P", "2a", 0, 0.07, 0.6371]]}}, "notes_on_the_results": {"notes": ["Through its 3 P, Ni shares corners with 6 Ni (Ni–P–Ni 82 to 124°). That count leaves out Ge.", "Another structure of this formula, one from Alexandria in space group P2_1/c, lies 13 meV per atom below the crystal. That structure has a formation energy of −0.277 eV per atom and 14.4 Å³ per atom, and is listed with 12 atoms in its primitive cell. On its own mesh of k-points, that structure's gap is zero in r²SCAN.", "The NiP₂ in the mixture lies 20 meV per atom below a measured form, which is in space group C2/c (COD 1526196).", "No lower state came from starting with parallel spins."]}, "run_times": {"relaxation_and_ground_state": ["The learned potential PET-OMat, first guess at the structure, which DFT may not use (6 atoms): 9 s on 4 vCPUs (AMD EPYC).", "r²SCAN single point, 5 runs (6 atoms): from 8 s (108 k-points, spin-polarised) to 19 s (360 k-points, spin-polarised, light settings) on 4 vCPUs (AMD EPYC), summing to 66 s.", "r²SCAN relaxation (6 atoms, 450 k-points, 7 steps): 16 s on 4 vCPUs (AMD EPYC).", "r²SCAN single point with band energies (6 atoms, 500 k-points, bands at 405 k-points): 9 s on 16 vCPUs (AMD EPYC).", "Together these used 8.5 vCPU-minutes."]}}